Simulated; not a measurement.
{"material": "amorphous SiO₂/largely crystalline HfO₂ with an oxide layer of 75% Ho and 25% Nb", "family": "dipole layers between amorphous silica and largely crystalline hafnia", "design": {"dopant": "Nb", "codopant": "Ho", "share": 75}, "added_cations_1e14_per_cm2": {"Ho": 5.44, "Nb": 1.81}, "method": "Learned potentials made this structure. NEP89 quenched the two films, and PET-MAD relaxed them, and then, with every mass set to 25 u, melted the middle of the stack at 5000 K, held it at 3200 K for 4.5 ps, cooled it to 1400 K in 9 ps and then to 100 K, and relaxed it. r²SCAN in our DFT code at 500 eV (PAW, Γ point, dipole correction) then relaxed it for up to 12 steps, towards 0.12 eV/Å. Atoms tagged 0 stayed where the potentials put them, and those tagged 2 moved as one body. The undoped stacks' and crystalline oxides' values were calculated beforehand in our DFT code, with the same PAW files. A threshold shift is the vacuum step of a blank, which is the same stack with a layer of HfO₂, less this stack's. The learned potential is poor for open 4f shells, so it melted Y in place of Ho, and only the DFT relaxation tells the two apart. There Ho is trivalent, with its 4f electrons held in the core, so their levels are left out of the gap.", "check_against_measurements": "This method missed its check: for six elements, differences between mean shifts were 0.32 V off, where 0.25 was allowed and predicting no change gives 0.44. That supports a large change's direction, and not its size. The other quantities are unchecked. No measured shift was compared for Ho. No measured shift was compared for Nb.", "limits": "There is no silicon channel, gate metal or fixed charge, and the layer was put at the interface by hand. The potentials have no explicit long-range electrostatics. PET-MAD's energies favour large dipoles more than r²SCAN's do, so it probably exaggerates differences between layers. The slab's free faces can set its gap. The melt's height is fixed by an assumed volume for each oxide, which the added thickness mostly repeats.", "note": "This is one small glass. Its step scatters from glass to glass by 0.6 to 1.2 V, depending on the layer, so only the mean of many is a prediction. A state's shares are as our DFT code divides it among the atoms, and another division would give other shares.", "caution": "Some of these results are doubtful; see the notes after them.", "zero_of_the_shifts": "The blank only adds HfO₂ to HfO₂, which should shift nothing, yet its vacuum step lies 0.26 ± 0.05 V from that of the stack with no layer, for an unknown cause. So the zero of these shifts is unsure by about that much, and those from the blank were mostly more negative than the measured ones.", "threshold_shift_of_all_cells_V": {"mean": -0.393, "standard_error": 0.077, "cells": 127, "mean_from_the_stack_with_no_layer": -0.137}, "r2SCAN": {"vacuum_step_hafnia_less_silica_eV": -0.715, "slab_gap_eV": 4.17, "highest_filled_state_shares": {"O": 0.95, "Si": 0.0, "Hf": 0.04, "Ho": 0.0, "Nb": 0.0}, "lowest_empty_state_shares": {"O": 0.33, "Si": 0.0, "Hf": 0.06, "Ho": 0.04, "Nb": 0.57}, "threshold_shift_V": -0.83, "largest_force_left_eV_per_angstrom": 0.479, "dopants": {"Ho": {"effective_coordination_number": 5.4, "oxygen_bond_angstrom": 2.263, "share_of_its_oxygens_on_Si": 0.38, "share_of_its_oxygens_on_Hf": 0.46}, "Nb": {"effective_coordination_number": 4.43, "oxygen_bond_angstrom": 1.935, "share_of_its_oxygens_on_Si": 0.0, "share_of_its_oxygens_on_Hf": 0.73}}, "Si_O_Si_bridges": 45, "oxygens_on_one_Si": 6, "O_O_bonds": 0}, "structure_from_the_learned_potentials": {"cell_angstrom": [10.5, 10.5, 29.0], "elements": "O Si Si Si O O O Si O O O O O O O Si O O Si Si O O Si O O Si O O Si O Si O Si O Si O O O Si O O O O O Si Si O O O Si O O O O Si O O Si O O O O O Si O Si O Si Si Si O O O O O Hf O Hf O O Hf Hf Hf Hf Hf O O O Hf O O O O Hf O Hf O O O O O O O O O O O O O Hf O Hf Hf O Hf Hf O O O O Hf Hf O O O Hf O O Hf O Hf Hf Hf O O O Hf O O O O Hf O O Ho O Nb O Ho O Ho O O Ho O O Ho Nb O O O O Ho O O O", "tags": "1110101001101010110001001000111010000111111011110110101010000101001110101111211111112121212222212212122212221221222111112111222111222211221221211111111111111111111111", "positions_angstrom": [[6.709, 7.123, 14.766], [7.386, 8.878, 10.311], [2.359, 9.268, 13.262], [6.634, 8.382, 7.32], [6.773, 3.991, 13.676], [3.826, 2.789, 8.635], [7.922, 10.182, 11.154], [9.465, 2.589, 8.088], [0.504, 2.255, 7.624], [9.261, 7.276, 15.825], [2.584, 4.948, 9.767], [0.215, 10.23, 7.581], [6.034, 8.481, 11.149], [9.564, 5.928, 5.9], [4.512, 1.129, 12.968], [0.152, 10.073, 5.946], [0.618, 3.369, 11.225], [7.1, 3.31, 10.894], [8.408, 1.641, 5.651], [4.251, 2.934, 7.095], [5.741, 6.997, 7.322], [1.307, 7.994, 13.217], [5.97, 5.375, 7.243], [7.142, 5.053, 6.179], [6.776, 5.862, 11.339], [5.689, 0.572, 5.913], [8.088, 7.968, 6.777], [10.138, 7.206, 8.211], [0.08, 1.918, 10.678], [1.103, 7.183, 10.294], [6.346, 4.717, 10.358], [8.391, 1.663, 7.286], [3.537, 3.577, 10.032], [6.766, 9.087, 8.762], [2.854, 0.858, 5.959], [1.548, 0.157, 5.287], [4.211, 0.313, 5.243], [1.134, 1.01, 9.816], [10.026, 6.996, 9.802], [8.994, 4.104, 12.561], [4.799, 4.291, 10.693], [2.582, 5.98, 14.592], [2.82, 6.065, 12.074], [4.683, 4.481, 6.796], [1.771, 6.396, 13.283], [4.439, 8.733, 11.167], [4.914, 8.249, 16.649], [9.368, 2.287, 9.66], [3.076, 2.492, 6.034], [7.581, 3.297, 12.422], [9.736, 5.491, 10.382], [6.43, 4.784, 8.679], [8.762, 7.941, 10.272], [9.149, 4.119, 7.691], [10.239, 4.658, 11.668], [2.651, 0.53, 7.569], [3.694, 7.59, 10.231], [9.586, 7.378, 6.677], [9.504, 0.503, 5.252], [8.792, 3.213, 5.252], [6.974, 1.133, 5.062], [3.121, 2.339, 11.033], [6.045, 9.573, 6.407], [3.505, 0.912, 11.743], [5.433, 1.809, 6.95], [8.686, 4.574, 6.197], [9.998, 1.105, 11.914], [8.646, 0.376, 12.448], [2.558, 6.436, 10.49], [1.196, 0.878, 8.203], [7.68, 1.701, 12.921], [10.424, 8.464, 5.78], [8.466, 2.777, 20.423], [3.253, 2.612, 18.4], [1.403, 2.619, 20.171], [8.72, 6.407, 17.758], [10.194, 1.27, 22.122], [3.247, 4.023, 19.818], [4.99, 7.847, 20.06], [8.333, 5.105, 19.376], [4.99, 1.326, 18.575], [10.113, 3.899, 19.834], [10.135, 9.18, 19.749], [6.679, 9.032, 19.709], [6.694, 5.049, 23.511], [4.865, 5.471, 16.345], [4.945, 9.001, 23.876], [4.902, 10.382, 20.022], [4.945, 7.633, 22.405], [0.376, 5.663, 12.794], [3.189, 3.798, 21.925], [6.693, 6.516, 22.116], [10.197, 3.798, 21.928], [10.193, 5.047, 23.514], [3.191, 1.269, 22.12], [8.337, 0.83, 17.776], [4.941, 3.752, 23.876], [1.446, 8.997, 23.877], [6.931, 7.467, 17.931], [10.192, 6.517, 22.121], [3.149, 0.078, 18.092], [1.446, 3.751, 23.888], [1.443, 0.94, 23.938], [8.443, 0.944, 23.936], [6.803, 2.352, 18.371], [8.44, 6.195, 23.935], [6.7, 3.796, 21.928], [4.944, 0.942, 23.93], [4.957, 2.654, 20.274], [4.944, 2.383, 22.404], [6.701, 9.046, 21.922], [1.355, 1.376, 18.46], [1.443, 7.632, 22.402], [1.442, 6.194, 23.935], [8.444, 7.634, 22.403], [1.426, 6.502, 18.76], [8.776, 2.07, 16.137], [1.36, 10.361, 19.893], [10.276, 7.687, 18.319], [1.439, 7.865, 20.307], [10.194, 10.294, 23.508], [3.178, 9.239, 19.77], [1.261, 2.622, 16.643], [8.313, 4.849, 16.544], [3.195, 6.518, 22.12], [6.696, 10.298, 23.507], [10.196, 9.047, 21.921], [8.486, 10.367, 19.573], [6.795, 3.801, 19.809], [8.41, 7.949, 20.274], [1.443, 2.385, 22.412], [8.446, 2.387, 22.409], [3.193, 10.294, 23.507], [8.449, 3.752, 23.886], [8.234, 9.722, 16.439], [1.43, 5.132, 20.188], [3.192, 5.046, 23.512], [6.697, 1.268, 22.117], [6.398, 10.3, 18.013], [4.945, 6.194, 23.938], [8.447, 9.001, 23.878], [4.721, 6.568, 17.975], [3.193, 9.046, 21.92], [3.002, 7.77, 18.299], [3.866, 10.07, 16.066], [2.953, 5.254, 18.114], [6.674, 8.601, 15.94], [9.942, 2.398, 18.455], [4.858, 5.576, 14.096], [4.105, 10.267, 10.706], [10.13, 9.29, 15.472], [5.16, 5.06, 19.383], [9.059, 9.957, 13.696], [3.28, 3.716, 16.339], [4.245, 3.598, 14.466], [0.021, 5.035, 17.969], [8.547, 5.62, 14.489], [9.965, 3.469, 16.507], [2.139, 9.686, 14.833], [4.648, 1.648, 16.423], [10.438, 10.486, 17.645], [10.306, 4.302, 14.964], [5.712, 1.981, 14.437], [3.808, 8.617, 12.73], [5.886, 10.012, 15.04], [2.167, 0.107, 12.358]]}, "structure_after_r2SCAN": {"cell_angstrom": [10.5, 10.5, 29.0], "elements": "O Si Si Si O O O Si O O O O O O O Si O O Si Si O O Si O O Si O O Si O Si O Si O Si O O O Si O O O O O Si Si O O O Si O O O O Si O O Si O O O O O Si O Si O Si Si Si O O O O O Hf O Hf O O Hf Hf Hf Hf Hf O O O Hf O O O O Hf O Hf O O O O O O O O O O O O O Hf O Hf Hf O Hf Hf O O O O Hf Hf O O O Hf O O Hf O Hf Hf Hf O O O Hf O O O O Hf O O Ho O Nb O Ho O Ho O O Ho O O Ho Nb O O O O Ho O O O", "tags": "1110101001101010110001001000111010000111111011110110101010000101001110101111211111112121212222212212122212221221222111112111222111222211221221211111111111111111111111", "positions_angstrom": [[6.641, 6.985, 14.027], [7.356, 8.757, 10.278], [2.18, 9.09, 13.064], [6.634, 8.382, 7.32], [6.788, 3.835, 13.382], [3.826, 2.789, 8.635], [7.922, 10.077, 11.012], [9.465, 2.589, 8.088], [0.504, 2.255, 7.624], [8.922, 7.239, 15.27], [2.474, 4.832, 9.803], [0.215, 10.23, 7.581], [6.002, 8.314, 11.104], [9.564, 5.928, 5.9], [4.11, 0.762, 13.104], [0.152, 10.073, 5.946], [0.701, 3.265, 11.152], [6.886, 3.093, 10.686], [8.408, 1.641, 5.651], [4.251, 2.934, 7.095], [5.741, 6.997, 7.322], [1.15, 7.818, 13.135], [5.97, 5.375, 7.243], [7.142, 5.053, 6.179], [6.76, 5.641, 11.356], [5.689, 0.572, 5.913], [8.088, 7.968, 6.777], [10.138, 7.206, 8.211], [0.074, 1.836, 10.658], [1.055, 7.101, 10.305], [6.264, 4.584, 10.296], [8.391, 1.663, 7.286], [3.471, 3.49, 10.056], [6.766, 9.087, 8.762], [2.854, 0.858, 5.959], [1.548, 0.157, 5.287], [4.211, 0.313, 5.243], [1.139, 0.958, 9.8], [9.995, 6.898, 9.764], [8.916, 3.891, 12.121], [4.688, 4.332, 10.708], [1.946, 5.627, 14.627], [2.719, 5.944, 12.124], [4.683, 4.481, 6.796], [1.512, 6.205, 13.23], [4.405, 8.598, 11.129], [4.975, 8.208, 15.892], [9.363, 2.265, 9.656], [3.076, 2.492, 6.034], [7.549, 3.075, 12.15], [9.746, 5.32, 10.091], [6.43, 4.784, 8.679], [8.678, 7.743, 10.271], [9.149, 4.119, 7.691], [10.201, 4.514, 11.407], [2.651, 0.53, 7.569], [3.668, 7.414, 10.228], [9.586, 7.378, 6.677], [9.504, 0.503, 5.252], [8.792, 3.213, 5.252], [6.974, 1.133, 5.062], [3.172, 2.194, 11.02], [6.045, 9.573, 6.407], [3.356, 0.698, 11.682], [5.433, 1.809, 6.95], [8.686, 4.574, 6.197], [9.971, 1.022, 11.869], [8.63, 0.221, 12.33], [2.483, 6.321, 10.522], [1.196, 0.878, 8.203], [7.603, 1.518, 12.68], [10.424, 8.464, 5.78], [8.429, 2.711, 19.684], [3.206, 2.617, 17.654], [1.392, 2.59, 19.445], [8.662, 6.408, 17.251], [10.162, 1.219, 21.375], [3.236, 4.01, 19.076], [4.949, 7.809, 19.359], [8.314, 5.062, 18.778], [4.925, 1.294, 17.919], [10.096, 3.857, 19.128], [10.157, 9.19, 18.99], [6.642, 8.969, 19.001], [6.662, 4.998, 22.763], [4.792, 5.452, 15.553], [4.914, 8.95, 23.128], [4.824, 10.35, 19.368], [4.914, 7.582, 21.657], [0.157, 5.647, 12.472], [3.158, 3.747, 21.177], [6.662, 6.466, 21.369], [10.166, 3.747, 21.18], [10.162, 4.996, 22.766], [3.16, 1.218, 21.372], [8.238, 0.797, 17.212], [4.909, 3.7, 23.128], [1.415, 8.946, 23.129], [6.837, 7.378, 17.263], [10.161, 6.466, 21.373], [3.141, 0.039, 17.367], [1.414, 3.7, 23.14], [1.411, 0.889, 23.19], [8.412, 0.893, 23.189], [6.751, 2.316, 17.679], [8.409, 6.144, 23.187], [6.669, 3.745, 21.18], [4.913, 0.891, 23.182], [4.912, 2.642, 19.555], [4.913, 2.332, 21.656], [6.67, 8.995, 21.174], [1.382, 1.362, 17.76], [1.412, 7.581, 21.655], [1.411, 6.143, 23.187], [8.413, 7.583, 21.655], [1.416, 6.459, 18.004], [8.647, 1.958, 15.534], [1.38, 10.345, 19.225], [10.316, 7.721, 17.439], [1.374, 7.822, 19.541], [10.162, 10.243, 22.76], [3.156, 9.197, 19.032], [1.17, 2.587, 15.981], [8.25, 4.798, 16.02], [3.164, 6.467, 21.373], [6.665, 10.246, 22.759], [10.164, 8.996, 21.173], [8.443, 10.314, 18.992], [6.759, 3.768, 19.09], [8.433, 7.827, 19.42], [1.412, 2.334, 21.664], [8.414, 2.336, 21.662], [3.161, 10.243, 22.759], [8.417, 3.701, 23.139], [8.245, 9.58, 16.06], [1.429, 5.109, 19.462], [3.161, 4.995, 22.764], [6.666, 1.217, 21.37], [6.334, 10.283, 17.412], [4.914, 6.143, 23.19], [8.416, 8.95, 23.13], [4.69, 6.534, 17.186], [3.162, 8.995, 21.172], [2.988, 7.745, 17.541], [3.997, 10.054, 15.33], [2.939, 5.234, 17.396], [6.79, 8.455, 15.244], [9.91, 2.333, 17.79], [5.035, 5.415, 13.304], [4.126, 10.138, 10.663], [10.172, 9.072, 15.267], [5.155, 5.023, 18.607], [9.032, 9.724, 13.483], [3.067, 3.841, 15.577], [4.172, 3.541, 13.769], [-0.037, 5.015, 17.32], [8.416, 5.55, 13.987], [9.82, 3.374, 15.903], [2.007, 9.615, 14.583], [4.68, 1.58, 15.846], [10.418, 10.417, 17.118], [10.11, 4.09, 14.31], [5.635, 1.962, 14.053], [3.69, 8.466, 12.648], [6.117, 9.959, 14.417], [1.969, -0.179, 12.023]]}, "notes_on_the_results": {"known_limit": "Where our DFT code holds a lanthanide's 4f shell in the core, it uses pslibrary's PAW files with an added f projector. That projector was set by agreement with VASP, so a repeat in VASP isn't wholly independent. "}, "run_times": ["melt and quench of 2 cells with the learned potential PET-MAD, 64 runs (166 atoms): 2,017 to 4,886 s each on 4 vCPUs (AMD EPYC, Intel Xeon).", "r²SCAN relaxation in our DFT code, 128 runs (166 atoms): 128 to 1,450 s each on 16 vCPUs (AMD EPYC, Intel Xeon).", "HSE06 single point in our DFT code, 4 runs (166 atoms): 413 to 630 s each on 16 vCPUs (AMD EPYC)."]}